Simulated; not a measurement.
{"formula": "BiI3", "space_group": "R-3", "property": "relaxed structure and ground state", "method": {"name": "PBEsol", "program": "VASP 6.6.1", "in_general": "The crystal is relaxed with density functional theory in VASP, a plane-wave PAW code, using PBEsol, a GGA functional, with spin. DFT starts from a learned potential's guess (PET-MAD or PET-OMat) where that lies near the starting structure, and from the starting structure too where the guess goes far. A few collinear magnetic orders are tried wherever a moment survives, and the relaxation keeps the starting symmetry unless such an order lowers it. All this is at 0 K, for perfectly ordered crystals, without zero-point energy, spin–orbit coupling, a Hubbard U or long-range dispersion forces. VASP gives the energies, forces and stresses, and our own optimiser moves the atoms and the cell, with the stress corrected for the finite cutoff.", "caveats": ["Spin–orbit coupling, which is left out, may narrow this gap. In our tests on 266 insulators with bismuth, pooled over methods from PBE and r²SCAN to hybrids and G₀W₀, it took 0.45 eV off the gap in the median, and up to 1.7."]}, "values": {"volume_Å3_per_atom": 43.25, "density_g_per_cm3": 5.66, "formation_energy_eV_per_atom": -0.441, "band_gap_eV": 2.4, "least_direct_gap_eV": 2.41, "magnetic_order": "none"}, "structure": {"cell": {"a": 7.575, "c": 20.891}, "sites": [["Bi", "6c", 0, 0, 0.1664], ["I", "18f", 0.0096, 0.3355, 0.9196]], "relaxed_in": "PBEsol", "starting_structure": "a measured one from the Crystallography Open Database", "before_relaxation": {"space_group": "R-3", "cell": {"a": 7.516, "c": 20.718}, "sites": [["Bi", "6c", 0, 0, 0.1667], ["I", "18f", 0.002, 0.3415, 0.9195]]}}, "measured": ["Measured at an unlisted temperature: a = 7.516 Å and c = 20.718 Å (Zeitschrift für Kristallographie 123, 67, 1966; COD 8104287). The relaxed volume is 2.4% larger. In the measured cell, the relaxed fractional coordinates put every atom within 0.09 Å of its measured place."], "notes_on_the_results": {"notes": ["Relaxed BiI₃: space group R-3, 8 atoms in the primitive cell, 43.25 Å³ per atom, 5.66 g/cm³", "Neighbours: Bi has 6 I (3 at 3.07 and 3 at 3.08 Å) [BiI₆ octahedron]. I has 2 Bi at 3.07 and 3.08 Å (91° apart).", "The strongest bonds, judged by their lengths, form layers, and the shortest contact between those is I–I at 4.19 Å.", "Formation energy: −0.441 eV per atom, from rhombohedral Bi (space group R-3m) and solid I₂ (space group Cmce).", "Magnetism: no moments survive from a start with parallel spins.", "Band gap (PBEsol): 2.40 eV, indirect, from a point near k = (0.1, 0.05, 0.83) to a point near k = (0, 0, 1.25). At their nearest, the two edges' k-points lie 0.17 Å⁻¹ apart. The least direct gap is 2.41 eV, at a point near k = (0, 0, 1). Spin–orbit coupling, which is left out, may narrow this gap. In our tests on 266 insulators with bismuth, pooled over methods from PBE and r²SCAN to hybrids and G₀W₀, it took 0.45 eV off the gap in the median, and up to 1.7. Here k is in the reciprocal axes of the conventional cell."]}, "run_times": {"this_calculation": ["VASP, PBEsol single point (8 atoms, 16 k-points, spin-polarised, light settings): 28 s on 16 vCPUs (AMD EPYC).", "The learned potential PET-OMat, finite-difference Hessian to precondition DFT's relaxation, 2 runs (8 atoms): 11 to 12 s each on 4 vCPUs.", "VASP, PBEsol relaxation, 2 runs (8 atoms): 77 s (4×4×4 k-mesh, 3 steps) and 83 s (16 k-points, 5 steps) on 16 vCPUs (AMD EPYC).", "VASP, PBEsol single point with band energies (8 atoms, 3×3×3 k-mesh, bands at 130 k-points): 2.5 min on 16 vCPUs (AMD EPYC).", "Together these used 92 vCPU-minutes."]}}